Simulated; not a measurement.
{"material": "amorphous Si₇₅B₂₅ oxide", "nominal_atomic_percent": {"B": 8.7, "O": 65.22, "Si": 26.09}, "how_its_cells_were_made": "The learned potential PET-MAD-S 1.6 cooled 6 melts of about 100 atoms (starting temperature 4200 to 4500 K) at 120 K/ps, with its pressure corrected to DFT's, to 45% of their starting temperature, and then to 300 K in a few ps. VASP, in r²SCAN+rVV10 without spin, then relaxed each glass's atoms and volume at 0 K. Springs kept the hot anions from pairing. So fast a quench leaves more disorder than a real glass has, and the composition may really crystallise or unmix.", "cell": "Number 1 of 6. One cell's values scatter about the glass's.", "atoms_in_the_cell": {"B": 8, "O": 64, "Si": 26}, "structure": {"method": "A learned potential's quench, last relaxed in r²SCAN+rVV10 by our DFT code.", "cubic_cell_side_angstrom": 11.165, "positions_angstrom": {"B": [[11.07, 4.4, 1.85], [4.15, 10.86, 10.63], [9.25, 3.41, 2.98], [3.07, 11.14, 3.86], [5.07, 6.53, 9.41], [1.02, 10.14, 2.85], [7.12, 1.68, 6.1], [2.13, 9.91, 5.74]], "O": [[3.61, 2.16, 7.64], [6.05, 3.74, 0.78], [7.2, 5.38, 4.76], [9.26, 3.8, 4.27], [2.43, 6.52, 1.96], [10.74, 4.37, 9.57], [0.83, 2.09, 9.34], [10.03, 0.7, 10.35], [6.1, 7.58, 5.88], [3.07, 4.27, 3.06], [1.73, 4.02, 7.82], [10.56, 3.03, 7.28], [1.08, 9.16, 5.23], [8.04, 2.38, 10.86], [3.77, 8.75, 1.79], [3.29, 3.81, 5.64], [6.65, 9.6, 7.63], [1.15, 4.31, 1.31], [10.45, 3.28, 2.32], [8.16, 7.47, 7.49], [2.07, 8.27, 8.57], [5.57, 0.77, 8.43], [8.65, 0.54, 3.56], [10.94, 10.64, 3.08], [3.53, 0.67, 9.93], [10.0, 6.71, 10.72], [10.46, 1.24, 5.13], [3.62, 4.61, 0.46], [4.19, 9.5, 10.31], [3.95, 0.99, 3.72], [8.33, 4.95, 0.4], [5.27, 3.2, 3.93], [6.15, 1.16, 5.3], [9.71, 9.9, 5.26], [11.0, 9.11, 7.5], [3.84, 6.86, 9.9], [1.17, 8.86, 2.41], [7.71, 0.86, 7.03], [1.94, 8.24, 0.03], [10.17, 7.38, 5.74], [4.67, 5.74, 4.56], [6.31, 0.96, 2.7], [5.7, 7.27, 8.47], [8.16, 0.11, 0.96], [3.16, 10.32, 4.95], [7.5, 3.0, 6.03], [1.49, 1.94, 6.2], [8.99, 5.12, 6.54], [8.08, 3.17, 2.3], [2.08, 11.01, 2.94], [8.41, 7.36, 1.59], [10.76, 0.56, 7.67], [0.96, 10.53, 9.45], [6.32, 7.29, 3.23], [1.32, 6.16, 9.87], [7.72, 11.14, 9.54], [7.38, 9.6, 2.77], [2.15, 10.3, 7.04], [4.75, 2.97, 9.82], [5.62, 5.39, 9.95], [6.16, 8.46, 0.81], [4.82, 10.98, 0.69], [10.51, 6.51, 8.15], [10.38, 5.6, 1.9]], "Si": [[9.25, 6.18, 0.88], [9.97, 11.15, 4.26], [2.54, 3.01, 6.81], [8.21, 4.3, 5.4], [8.46, 0.81, 10.71], [5.43, 1.59, 3.9], [10.91, 5.98, 9.6], [9.43, 6.61, 6.98], [2.31, 8.07, 1.58], [6.92, 11.12, 8.13], [6.08, 6.52, 4.63], [0.03, 0.68, 9.25], [2.34, 7.4, 9.88], [4.09, 4.25, 4.3], [7.1, 8.15, 2.12], [1.23, 9.57, 8.18], [7.64, 3.53, 0.77], [0.38, 3.44, 8.54], [10.77, 8.87, 5.92], [4.8, 9.32, 0.69], [11.08, 1.68, 6.53], [4.36, 1.67, 8.96], [2.59, 4.93, 1.67], [7.59, 0.02, 2.46], [6.64, 7.99, 7.37], [4.96, 4.19, 10.84]]}}, "density": {"method": "The volume that VASP's r²SCAN+rVV10 gave after the learned potential's quench.", "known_error": "It was 4% from the measured density (root mean square) in 45 oxide glasses and dense films.", "g_per_cm3": 2.2}, "thermal_conductivity": {"method": "Calculated by the harmonic theory of Allen and Feldman, in r²SCAN+rVV10 without spin, by our plane-wave PAW DFT code. That relaxed the cell's atoms again at its volume, to 0.003 eV/Å, and found its force constants by perturbation theory, at 500 eV and Γ. They were interpolated to 4×4×4 wavevectors, with the long-ranged forces of the Born charges. A mode's diffusivity sums its couplings to the others by the heat flux, and we gave that sum's delta function a Gaussian's standard deviation of 1.6 meV, which is four spacings of the lower half of the modes. The modes have Bose–Einstein statistics, and the structure is frozen at every temperature. Anharmonicity, the long free paths of sound waves, any electrons' heat and a film's interfaces are left out.", "known_error": "It usually reads low, and it failed its check on films. For about 55 bulk oxide glasses at room temperature, it gave a median 0.8 of the measured value, and 0.65 to 1.1 for eight in ten. About a quarter of those were measured as diffusivities, which we multiplied by our own heat capacities. For 19 oxide and nitride films the median was 0.8 too, but that range was 0.5 to 1.6, and it predicted the changes between one laboratory's films no better than assuming none. In–Zn and In–Ga–Zn oxides read 0.45 to 0.75, and no oxide of Hf or Zr could be checked. Other temperatures are nearly unchecked, and the cold values can be much lower still, as Si₃N₄'s was at 100 K.", "at_300_k_w_per_m_k": 0.97, "along_x_y_and_z_at_300_k_w_per_m_k": [0.948, 1.07, 0.891], "by_temperature_w_per_m_k": {"100 K": 0.507, "150 K": 0.688, "200 K": 0.813, "250 K": 0.903, "300 K": 0.97, "400 K": 1.06, "500 K": 1.12, "600 K": 1.16}}, "dielectric_response": {"method": "Perturbation theory in r²SCAN+rVV10 by our DFT code, on a shifted 2×2×2 mesh, with the ions' part from the harmonic modes at Γ. One soft mode can dominate that part in a cell.", "known_error": "These weren't themselves checked against measurements. In 356 oxide cells both constants were a median 2% above those of a method in VASP, whose static constant erred by about 25% against measured oxides. That one was 1.6 to 1.8 times too high for five of nine films with much La or Zr, and only 0.4 to 0.6 of the four highest measured constants, those of Nb₂O₅, SrTa₂O₆, LaLuO₃ and a bismuth borate.", "electronic_dielectric_constant": 2.17, "static_dielectric_constant": 3.78, "mean_born_charges_e": {"B": 2.19, "O": -1.6, "Si": 3.26}}, "run_times": ["r²SCAN+rVV10 relaxation, perturbation theory with a field and Allen–Feldman sums in our DFT code (98 atoms): 369 s on 16 vCPUs (AMD EPYC)."]}